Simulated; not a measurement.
{"property": "hyperfine couplings of a paramagnetic defect, as ESR and ENDOR would see them", "host": "wurtzite GaN", "formula": "GaN", "defect": "Fe on a site of Ga next to O on a site of N", "symbol": "Fe_Ga–O_N", "charge": 0, "spin_S": "2", "method": "Every coupling is calculated by DFT, and not measured, in the plane-wave PAW program VASP 6.6.1 (a patched build), with the tensors as in Szász, Hornos, Marsman and Gali (Phys. Rev. B 88, 075202). Each is under its method's name: the screened hybrid HSE06; DD-PBE0, an unscreened hybrid with a share of 1/ε∞ = 0.184 of exact exchange (with ε∞ from r²SCAN in our DFT code); the meta-GGA r²SCAN; or the GGA PBEsol. With less exact exchange a trapped carrier tends to spread further. The cell has 156 sites, on r²SCAN's lattice from our DFT code, with one mean-value k-point, a cutoff of 405 eV and the PAW files Fe_pv, Ga_d_GW, N and O. The starting structure and the spin came from an earlier search over sites, shapes and spins, in r²SCAN and HSE06 in our DFT code. HSE06 relaxed it at that spin, aiming at forces under 0.05 eV/Å. Each method was then made self-consistent at that one structure and spin, from HSE06's orbitals. To show the one k-point's error, which is probably smaller in the hybrids, PBEsol was also run on a 2×2×2 Monkhorst–Pack mesh. The contact term includes VASP's perturbative term for the core's polarisation at Fe, N and O, which VASP finds with a GGA's potential in every method. It leaves out the frozen core's polarisation at Ga. No zero-field splitting is given, since this method can't give one for spins on heavier atoms or on separate anions. The calculation is scalar-relativistic, with no spin–orbit coupling, and so has no g shift and no orbital term. It has no vibrations either. Nuclear spins, moments and abundances are from EasySpin's table, after Stone (IAEA INDC(NDS)-0658 and 0650).", "lab_check": "For transition-metal guests' own nuclei, the method missed its check against 28 measured couplings: HSE06's median error in a coupling's size was 39%, with 8 within 30%. DD-PBE0's was 39%, r²SCAN's 51% and PBEsol's 48%. Even the 16 d³ and d⁵ ions of V to Fe, which have little orbital moment, were all too small in size in HSE06, by 30 to 57%. The 5 d⁷ and d⁸ ions of Co, Ni and Cu, whose orbital term is left out, were all too large, by 15 to 216%. For nuclei other than transition-metal guests' own, the method passed its check against 73 measured couplings of 45 centres: HSE06's median error in a coupling's size was 7%, with 65 within 30%. DD-PBE0's was 7%, r²SCAN's 10% and PBEsol's 19%. HSE06's median error in 16 measured quadrupole couplings' sizes was 8%, and 58 of 71 centres had the point group of their source's model. Signs weren't checked, and many of the measured values were read from abstracts or from others' tables. Another 8 measured centres have no finished calculation.", "known_error": "In tests in HSE06 on a few centres, the largest coupling of the atom with the most spin changed by up to 7% in a cell twice as large (5 centres, in SiC, AlN, Si₃N₄ and HfO₂), by up to 3% with a higher cutoff and finer grids (9 centres), and by under 1% when relaxed further (10). In the first two of those tests, weaker couplings changed by up to 11% and 6%. All of those were at the Γ point. For five more centres in smaller cells of InGaZnO₄, In₂O₃ and ZnO, three of them at a mean-value point, the higher cutoff and finer grids changed none by over 4%. In narrower gaps the spin reaches further, and the errors are larger: for Se⁺ in Si, in PBEsol, 512 sites on a mesh changed the nearest Si's coupling by about 20%, and a weaker one by over a factor of two. Each PAW file was tested on a few small radicals or free ions, against all-electron X2C in PySCF in the same functional, with the coupling's operator by our own code. Each isotope below has VASP's error in a for the worst test with s-like spin, and for the worst with pure p or d spin, whose a comes from polarisation alone, where there was such a test. Those errors are percentages of the all-electron HSE06 value, and a positive one lies on the side away from zero. With p or d spin, much of r²SCAN's and PBEsol's difference from HSE06 in a is this error in the core's treatment, so b and the atoms' spins compare the functionals more fairly. The field gradients weren't tested in that way. Quadrupole couplings of B, Zn, Ga, Ge and In may be somewhat off. Searching 61 defects again, with three times the random moves, found a lower state at 7 of their 183 stable charges (4%).", "definitions": "Couplings are for H = S·A·I, with the state's whole spin S, and include the sign of the isotope's magnetic moment. The isotropic part a is the contact term. The axial part b is half of the dipolar principal value of largest size, so an axial tensor has a + 2b along its axis and a − b across it. At g = 2, 28.0 MHz splits a line by 1 mT. Vzz is the electric field gradient's principal value of largest size, and η is |Vxx − Vyy|/|Vzz|. In the methods other than HSE06, b and Vzz are from the principal values whose axes lie nearest to HSE06's. An atom's spin is the net spin, in electrons, of all the space that is nearer to it than to any other atom, so a vacancy's is shared among its neighbours. The parts by angular momentum are those within its PAW sphere, which misses much of a diffuse orbital and can take in some of a neighbour's. Places are in Å from the defect's middle. They and the axes are in the Cartesian frame of the primitive cell below. A small v is a vacancy.", "notes": ["Spin lies in the d shell of Fe. Except in high-spin d⁵ and octahedral d³, the missing orbital term can change its couplings by up to a factor of three, or even their sign."], "structure_in_HSE06": {"in_words": "One Fe lies on a 4-fold site of Ga, with 3 N at 1.98 to 2.07 Å and 1 O at 2.20 Å. One O lies on a 4-fold site of N, with 3 Ga at 1.96 to 1.98 Å and 1 Fe at 2.20 Å. Those two atoms are 2.20 Å apart.", "atoms_as_element_x_y_z_spin": ["Fe 0.91 0.52 0.32 3.65", "O -0.91 -0.52 -0.32 0.04", "Ga -0.79 -2.35 0.38 0.00", "Ga -2.43 0.49 0.38 0.00", "Ga -0.79 -0.46 -2.29 0.00", "N 0.79 2.40 -0.30 0.07", "N 2.48 -0.52 -0.30 0.07", "N 0.80 0.46 2.39 0.05"]}, "spin_on_all_atoms_by_element": {"HSE06": {"Fe": 3.65, "Ga": 0.06, "N": 0.24, "O": 0.04}, "DD-PBE0": {"Fe": 3.61, "Ga": 0.07, "N": 0.27, "O": 0.04}, "r²SCAN": {"Fe": 3.56, "Ga": 0.07, "N": 0.32, "O": 0.05}, "PBEsol": {"Fe": 3.44, "Ga": 0.1, "N": 0.4, "O": 0.06}, "PBEsol on the mesh": {"Fe": 3.44, "Ga": 0.1, "N": 0.4, "O": 0.06}}, "isotopes": {"⁵⁷Fe": {"I": "1/2", "γ/2π_MHz/T": 1.379, "natural_abundance_percent": 2.119, "tests_on_radicals": {"with pure d spin": {"all_electron_a_in_HSE06_MHz": -40.0, "VASP's_error_percent": {"HSE06": -3, "r²SCAN": 23, "PBEsol": 2}}}}, "¹⁷O": {"I": "5/2", "γ/2π_MHz/T": -5.774, "Q_barn": -0.0256, "natural_abundance_percent": 0.038, "tests_on_radicals": {"with s-like spin": {"all_electron_a_in_HSE06_MHz": -275, "VASP's_error_percent": {"HSE06": 3, "r²SCAN": 15, "PBEsol": 6}}, "with pure p spin": {"all_electron_a_in_HSE06_MHz": -58.8, "VASP's_error_percent": {"HSE06": 5, "r²SCAN": 69, "PBEsol": 19}}, "VASP's_error_in_b_in_HSE06_percent": 2}}, "⁶⁹Ga": {"I": "3/2", "γ/2π_MHz/T": 10.248, "Q_barn": 0.171, "natural_abundance_percent": 60.108, "tests_on_radicals": {"with s-like spin": {"all_electron_a_in_HSE06_MHz": 1783, "VASP's_error_percent": {"HSE06": -1, "r²SCAN": -3, "PBEsol": 0}}, "with pure p spin": {"all_electron_a_in_HSE06_MHz": -310, "VASP's_error_percent": {"HSE06": 22, "r²SCAN": 31, "PBEsol": 5}}, "VASP's_error_in_b_in_HSE06_percent": -2}}, "¹⁴N": {"I": "1", "γ/2π_MHz/T": 3.078, "Q_barn": 0.02044, "natural_abundance_percent": 99.632, "tests_on_radicals": {"with s-like spin": {"all_electron_a_in_HSE06_MHz": 127, "VASP's_error_percent": {"HSE06": 2, "r²SCAN": 13, "PBEsol": 5}}, "with pure p spin": {"all_electron_a_in_HSE06_MHz": 26.2, "VASP's_error_percent": {"HSE06": 6, "r²SCAN": 67, "PBEsol": 22}}, "VASP's_error_in_b_in_HSE06_percent": 3}}}, "about_the_shells": "No symmetry was imposed on the runs. The approximate point group has those of the crystal's operations that keep the nearby atoms within 0.07 Å (0.2 Å in a flexible network, if its bonds match), and the main spins and their couplings within 15%, in HSE06 or on a mesh if one was run. Spins and tensors are averaged over it, since the supercell and its k-point often have less symmetry than the defect. Where they split like nuclei by more than that, the group found is too low. A shell is the nuclei of one element that lie about as far from the defect's middle and whose principal values match within about 5% of the largest, by symmetry or by chance. Its values are their mean, and its place, neighbours and axis are those of one of them. Only the defect's own atoms, those with the most spin and the most strongly coupled are given, and none that lies nearly as close to the defect's image in the next cell. The values are for one frozen structure, whose spin can be gathered on fewer atoms than ESR finds. A real centre that hops or tunnels between like distortions shows their average, and one on another of the host's sites may differ.", "approximate_point_group": "Cs", "shells": [{"nucleus": "⁵⁷Fe", "count": 1, "role": "the defect's own and the one with the most spin in HSE06", "place_Å": "0.91 0.52 0.32", "neighbours": "3 N at 1.98 to 2.07 Å and 1 O at 2.20 Å", "spin_on_each_atom": {"HSE06": 3.651, "DD-PBE0": 3.61, "r²SCAN": 3.56, "PBEsol": 3.442, "PBEsol on the mesh": 3.438}, "spin_in_its_sphere_in_HSE06": {"s": 0.028, "p": 0.058, "d": 3.461}, "isotropic_a_MHz": {"HSE06": -11.2, "DD-PBE0": -10.5, "r²SCAN": -7.02, "PBEsol": -7.72, "PBEsol on the mesh": -7.7}, "core's_part_of_a_in_HSE06_MHz": -29.6, "axial_b_MHz": {"HSE06": 5.75, "DD-PBE0": 5.66, "r²SCAN": 5.38, "PBEsol": 5.11, "PBEsol on the mesh": 5.15}, "principal_values_in_HSE06_MHz": [-19.2, -14.7, 0.32], "axis_of_b_in_HSE06": "-0.50 0.87 0.00"}, {"nucleus": "¹⁷O", "count": 1, "role": "the defect's own", "place_Å": "-0.91 -0.52 -0.32", "from_the_nearest_atom_with_the_most_spin_Å": 2.2, "neighbours": "3 Ga at 1.96 to 1.98 Å and 1 Fe at 2.20 Å", "spin_on_each_atom": {"HSE06": 0.042, "DD-PBE0": 0.045, "r²SCAN": 0.048, "PBEsol": 0.059, "PBEsol on the mesh": 0.059}, "spin_in_its_sphere_in_HSE06": {"s": 0.004, "p": 0.025}, "isotropic_a_MHz": {"HSE06": -8.65, "DD-PBE0": -8.85, "r²SCAN": -9.74, "PBEsol": -8.75, "PBEsol on the mesh": -9.01}, "core's_part_of_a_in_HSE06_MHz": 1.0, "axial_b_MHz": {"HSE06": -1.48, "DD-PBE0": -1.53, "r²SCAN": -1.62, "PBEsol": -1.74, "PBEsol on the mesh": -1.71}, "principal_values_in_HSE06_MHz": [-11.6, -7.75, -6.59], "axis_of_b_in_HSE06": "0.82 0.47 0.33", "quadrupole_coupling_eQVzz/h_MHz": {"HSE06": 2.83, "DD-PBE0": 2.78, "r²SCAN": 2.71, "PBEsol": 2.52, "PBEsol on the mesh": 2.52}, "η_in_HSE06": 0.11}, {"nucleus": "⁶⁹Ga", "count": 2, "place_Å": "2.42 -0.47 -2.22", "from_the_nearest_atom_with_the_most_spin_Å": 3.12, "neighbours": "4 N at 1.92 to 1.96 Å", "spin_on_each_atom": {"HSE06": 0.007, "DD-PBE0": 0.008, "r²SCAN": 0.008, "PBEsol": 0.011, "PBEsol on the mesh": 0.011}, "spin_in_its_sphere_in_HSE06": {"s": 0.002, "p": 0.003, "d": 0.002}, "isotropic_a_MHz": {"HSE06": 10.3, "DD-PBE0": 11.1, "r²SCAN": 11.5, "PBEsol": 12.9, "PBEsol on the mesh": 13.7}, "axial_b_MHz": {"HSE06": 0.83, "DD-PBE0": 0.87, "r²SCAN": 0.89, "PBEsol": 1.05, "PBEsol on the mesh": 1.05}, "principal_values_in_HSE06_MHz": [11.9, 9.88, 9.04], "axis_of_b_in_HSE06": "-0.11 0.07 0.99", "quadrupole_coupling_eQVzz/h_MHz": {"HSE06": -5.81, "DD-PBE0": -5.59, "r²SCAN": -5.02, "PBEsol": -4.62, "PBEsol on the mesh": -4.61}, "η_in_HSE06": 0.8}, {"nucleus": "⁶⁹Ga", "count": 2, "place_Å": "-0.78 3.24 0.37", "from_the_nearest_atom_with_the_most_spin_Å": 3.2, "neighbours": "4 N at 1.91 to 1.96 Å", "spin_on_each_atom": {"HSE06": 0.008, "DD-PBE0": 0.008, "r²SCAN": 0.009, "PBEsol": 0.012, "PBEsol on the mesh": 0.012}, "spin_in_its_sphere_in_HSE06": {"s": 0.002, "p": 0.003, "d": 0.003}, "isotropic_a_MHz": {"HSE06": 8.29, "DD-PBE0": 8.97, "r²SCAN": 10.4, "PBEsol": 12.2, "PBEsol on the mesh": 11.4}, "axial_b_MHz": {"HSE06": 0.68, "DD-PBE0": 0.71, "r²SCAN": 0.76, "PBEsol": 0.82, "PBEsol on the mesh": 0.82}, "principal_values_in_HSE06_MHz": [9.66, 8.0, 7.21], "axis_of_b_in_HSE06": "0.75 -0.62 -0.22", "quadrupole_coupling_eQVzz/h_MHz": {"HSE06": -9.56, "DD-PBE0": -9.36, "r²SCAN": -8.74, "PBEsol": -8.4, "PBEsol on the mesh": -8.43}, "η_in_HSE06": 0.55}, {"nucleus": "⁶⁹Ga", "count": 2, "place_Å": "4.00 0.45 0.37", "from_the_nearest_atom_with_the_most_spin_Å": 3.09, "neighbours": "4 N at 1.92 to 1.96 Å", "spin_on_each_atom": {"HSE06": 0.007, "DD-PBE0": 0.008, "r²SCAN": 0.008, "PBEsol": 0.011, "PBEsol on the mesh": 0.012}, "spin_in_its_sphere_in_HSE06": {"s": 0.002, "p": 0.003, "d": 0.003}, "isotropic_a_MHz": {"HSE06": 8.09, "DD-PBE0": 8.8, "r²SCAN": 9.43, "PBEsol": 10.6, "PBEsol on the mesh": 11.2}, "axial_b_MHz": {"HSE06": 0.71, "DD-PBE0": 0.74, "r²SCAN": 0.75, "PBEsol": 0.9, "PBEsol on the mesh": 0.89}, "principal_values_in_HSE06_MHz": [9.51, 7.81, 6.96], "axis_of_b_in_HSE06": "0.93 0.30 0.21", "quadrupole_coupling_eQVzz/h_MHz": {"HSE06": -6.64, "DD-PBE0": -6.44, "r²SCAN": -5.97, "PBEsol": -5.48, "PBEsol on the mesh": -5.51}, "η_in_HSE06": 0.43}, {"nucleus": "⁶⁹Ga", "count": 2, "place_Å": "2.39 -0.44 2.96", "from_the_nearest_atom_with_the_most_spin_Å": 3.18, "neighbours": "4 N at 1.91 to 1.97 Å", "spin_on_each_atom": {"HSE06": 0.004, "DD-PBE0": 0.005, "r²SCAN": 0.005, "PBEsol": 0.007, "PBEsol on the mesh": 0.007}, "spin_in_its_sphere_in_HSE06": {"s": 0.001, "p": 0.002, "d": 0.001}, "isotropic_a_MHz": {"HSE06": 5.11, "DD-PBE0": 5.67, "r²SCAN": 6.07, "PBEsol": 8.01, "PBEsol on the mesh": 7.56}, "axial_b_MHz": {"HSE06": 0.63, "DD-PBE0": 0.65, "r²SCAN": 0.66, "PBEsol": 0.76, "PBEsol on the mesh": 0.77}, "principal_values_in_HSE06_MHz": [6.37, 4.95, 4.0], "axis_of_b_in_HSE06": "0.75 -0.32 0.58", "quadrupole_coupling_eQVzz/h_MHz": {"HSE06": -11.0, "DD-PBE0": -10.8, "r²SCAN": -10.5, "PBEsol": -9.83, "PBEsol on the mesh": -9.89}, "η_in_HSE06": 0.24}, {"nucleus": "¹⁴N", "count": 1, "place_Å": "0.80 0.46 2.39", "from_the_nearest_atom_with_the_most_spin_Å": 2.07, "neighbours": "3 Ga at 1.90 to 1.92 Å and 1 Fe at 2.07 Å", "spin_on_each_atom": {"HSE06": 0.048, "DD-PBE0": 0.054, "r²SCAN": 0.062, "PBEsol": 0.08, "PBEsol on the mesh": 0.08}, "spin_in_its_sphere_in_HSE06": {"s": 0.004, "p": 0.021}, "isotropic_a_MHz": {"HSE06": 3.11, "DD-PBE0": 3.24, "r²SCAN": 4.15, "PBEsol": 3.4, "PBEsol on the mesh": 3.42}, "core's_part_of_a_in_HSE06_MHz": -0.39, "axial_b_MHz": {"HSE06": 0.59, "DD-PBE0": 0.63, "r²SCAN": 0.69, "PBEsol": 0.76, "PBEsol on the mesh": 0.75}, "principal_values_in_HSE06_MHz": [4.3, 2.89, 2.15], "axis_of_b_in_HSE06": "-0.06 -0.04 1.00", "quadrupole_coupling_eQVzz/h_MHz": {"HSE06": -1.1, "DD-PBE0": -1.07, "r²SCAN": -1.03, "PBEsol": -0.9, "PBEsol on the mesh": -0.89}, "η_in_HSE06": 0.23}, {"nucleus": "⁶⁹Ga", "count": 1, "place_Å": "-0.76 -0.44 2.97", "from_the_nearest_atom_with_the_most_spin_Å": 3.28, "neighbours": "4 N at 1.90 to 1.96 Å", "spin_on_each_atom": {"HSE06": 0.002, "DD-PBE0": 0.002, "r²SCAN": 0.001, "PBEsol": 0.002, "PBEsol on the mesh": 0.003}, "spin_in_its_sphere_in_HSE06": {"s": -0.001, "d": 0.001}, "isotropic_a_MHz": {"HSE06": -3.62, "DD-PBE0": -3.79, "r²SCAN": -7.7, "PBEsol": -7.68, "PBEsol on the mesh": -6.81}, "axial_b_MHz": {"HSE06": 0.51, "DD-PBE0": 0.51, "r²SCAN": 0.53, "PBEsol": 0.53, "PBEsol on the mesh": 0.52}, "principal_values_in_HSE06_MHz": [-4.15, -4.11, -2.59], "axis_of_b_in_HSE06": "-0.48 -0.28 0.83", "quadrupole_coupling_eQVzz/h_MHz": {"HSE06": -15.0, "DD-PBE0": -14.8, "r²SCAN": -14.6, "PBEsol": -14.0, "PBEsol on the mesh": -14.0}, "η_in_HSE06": 0.23}], "agreement_between_methods": {"about": "Each is against HSE06. The overlap is 1 − Σ|s − s′|/Σ(|s| + |s′|) over all atoms, and is 1 where their spins are the same. The counts and the mean are over the shells above that have a principal value of 5 MHz or more in HSE06, and the mean is of the changes' sizes, in the principal value whose axis lies nearest to that of HSE06's largest.", "DD-PBE0": {"overlap_of_the_atoms'_spins": 0.99, "shells_with_the_same_sign_of_a": "6 of 6", "same_strongest_shell": true, "mean_change_in_the_largest_principal_value_percent": 6}, "r²SCAN": {"overlap_of_the_atoms'_spins": 0.98, "shells_with_the_same_sign_of_a": "6 of 6", "same_strongest_shell": true, "mean_change_in_the_largest_principal_value_percent": 18}, "PBEsol": {"overlap_of_the_atoms'_spins": 0.95, "shells_with_the_same_sign_of_a": "6 of 6", "same_strongest_shell": false, "mean_change_in_the_largest_principal_value_percent": 29}}, "host_crystal": {"space_group": "P6_3mc", "primitive_cell_Å": ["3.1839 0.0000 0.0000", "-1.5920 2.7574 0.0000", "0.0000 0.0000 5.1846"], "supercell_matrix": [[3, -1, 1], [-2, -3, 2], [1, -2, -2]], "nearest_image_Å": 12.6}, "run_times": ["a rough start in PBEsol or PBEsol+U, an HSE06 relaxation, and the couplings in HSE06 and then in the three other methods, and in PBEsol on a mesh, in VASP (156 atoms): 42,650 s on 32 vCPUs (AMD EPYC)."]}